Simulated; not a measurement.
{"material": "Pm-3m PrMg(111) on R-3c GaF₃(0001)", "family": "metals on semiconductors and insulators", "design": {"substrate": "GaF3", "film": "PrMg", "fit": 1}, "method": "One abrupt interface between two stoichiometric slabs in vacuum, at 0 K, with the film strained to the substrate. Indices are on the axes of each space group's standard setting. Each crystal was relaxed beforehand in r²SCAN+rVV10 in VASP. The learned potential PET-MAD ranked its faces and endings, and with D3 chose the arrangement, and but for magnetic metals and some other magnets set the film's thinning and inner displacements and each slab's far face, which DFT holds as they are. r²SCAN+rVV10 in our DFT code (PAW, 480 eV, dipole correction) relaxed up to 6 Å on each side of the interface, and the same atoms of each slab alone, for up to three pairs of endings. The values are those of the pair with the highest work of separation less the cost of its two cuts, which is the potential's less what the bare slabs gain in DFT. Band edges are those of the unstrained bulk crystals in HSE06, plus any spin–orbit shift from r²SCAN in VASP, lined up by the atoms' potentials in each slab's middle, and followed to the interface along any field there.", "check_against_measurements": {"summary": "The barriers were compared with published measurements on 249 pairs, whatever face was measured and with a pair's two barriers related by its measured gap, and were 0.45 eV off for electrons and 0.53 for holes (root mean square), with the largest misses on wide gaps. Their differences between two substrates under one metal beat predicting none, though for electrons only narrowly without the gaps of over 5 eV, but those between two metals on one substrate didn't: they were 0.44 eV off against 0.38, though 70% of those measured at 0.2 eV or more had the right sign. The works were compared with those of 62 pairs, mostly from liquid drops on ceramics or glass and then raised by 28% (the median by which the solid metals' calculated surface energies exceed their liquids' measured surface tensions), and were 0.76 J/m² too high on average, most of all on nitrides, SiC and diamond, and their differences were worse than predicting none (1.04 against 0.54 J/m²). The dipole is unchecked. Where two metals' barriers were calculated to differ by 0.65 eV or more, the measured difference was typically a third of that, so a ranking of metals is the calculation's, and may not hold in real contacts. The 25 electron barriers that were calculated at 0.6 eV or less, with 1.5 eV or more for holes, were 0.5 eV too low on average. About a fifth of the library was added after this comparison: most of its magnets, ordered alloys and semimetals, every crystal of over 24 atoms, and those with Pr, Nd or a noble gas. Eleven electron barriers with those metals, seven of them Cr's, were then 0.77 eV off, or 0.43 without Cr on BN, which was 2.2 eV too low. Three more were stopped unfinished.", "properties": {"electron barrier": {"bar": "missed, with an error in a change of substrate of 0.63 eV, against a bar of 0.40 and 1.31 for predicting no change", "least_change_taken_as_resolved": "0.65 eV"}, "hole barrier": {"bar": "missed, with an error in a change of substrate of 0.80 eV, against a bar of 0.40 and 1.71 for predicting no change", "least_change_taken_as_resolved": "0.8 eV"}}, "failed": {"a barrier's change between two metals on one substrate": "an error of 0.44 eV, against a bar of 0.40 and 0.38 for predicting no change", "work of separation": "an error in a change of 1.04 J/m², against a bar of 0.45 and 0.54 for predicting no change"}}, "known_limit": "Against measurements of liquid metals on crystals with a gap, this method's works of separation did worse than predicting no change. They are those of ideal, clean faces, and can be many times the measured ones, above all on diamond, SiC and nitrides. Our DFT code often warns that a k-mesh, which is shifted off Γ, lacks the crystal's symmetry. For 107 bulk crystals with that warning, the HSE06 gaps were within 0.1 eV of VASP's. Its effect on the slabs is untested.", "warnings": ["The 4f electrons of Pr are held in the core, as for a trivalent atom, by pslibrary's PAW files with an added f projector that was set by agreement with VASP.", "Nothing tests how far the two crystals would react in time, or whether this interface could be grown. Other faces, endings or oxygen contents can give very different values."], "caution": "Some of these results are doubtful; see the notes after them.", "substrate": {"formula": "GaF3", "space_group": "R-3c", "lattice_lengths_A": [4.829, 4.829, 13.186], "face": "(0001)", "cells_in_the_ending": 2, "outer_planes_before_relaxing": "F, Ga at 1.1 Å, F₅ at 2.2 Å", "on_the_relaxed_bare_face": "each element's outermost atom lies at a depth of 0.0 Å for F and 1.7 Å for Ga", "hse06_gap_eV": 7.76, "r2scan_rvv10_gap_without_spin_orbit_coupling_eV": 6.19, "spin_orbit_coupling_included": true, "bare_ionisation_energy_eV": 13.49, "bare_electron_affinity_eV": 5.73}, "film": {"formula": "PrMg", "space_group": "Pm-3m", "lattice_lengths_A": [3.909, 3.909, 3.909], "face": "(111)", "cells_in_the_ending": 1, "outer_planes_before_relaxing": "Pr, Mg at 1.1 Å, Pr at 2.3 Å", "on_the_relaxed_bare_face": "each element's outermost atom lies at a depth of 0.0 Å for Pr and 1.0 Å for Mg", "note": "The lattice lengths are the unstrained crystal's, and the bare levels the strained film's.", "bare_work_function_eV": 2.56}, "fit": "3 cells of PrMg(111) on 4 of GaF₃(0001), with [11-2] along [1-210], in 80.8 Å² and 180 atoms; the film is strained by +0.9% and +0.9% in the plane and −0.3% along its normal", "values": {"electron_barrier_eV": 0.35, "hole_barrier_eV": 7.42, "work_of_separation_J_per_m2": 3.39, "shortest_distance_across_A": 2.03, "interface_dipole_eV": -3.52}, "standard_errors": {"electron_barrier_eV": 0.2, "hole_barrier_eV": 0.2, "interface_dipole_eV": 0.2}, "definitions": {"electron_barrier_eV": "The substrate's conduction edge less the Fermi level.", "hole_barrier_eV": "The Fermi level less the substrate's valence edge.", "work_of_separation_J_per_m2": "The energy to part the interface into two relaxed slabs, with the film still strained.", "shortest_distance_across_A": "The shortest distance between an atom of the substrate and one of the film.", "interface_dipole_eV": "How far joining raises the film's levels against the substrate's, from where a common vacuum level puts them.", "standard_errors": "Rough allowances for tied endings, a field in a slab, charge in r²SCAN's bands or a semimetal's gap on the k-mesh. They aren't statistical, and leave out the method's own error."}, "search": ["the learned potential PET-MAD, with D3's dispersion, relaxed 64 placings of 4 pairs of endings, and has a work of separation of 3.71 J/m² for this one", "GaF₃(0001) is made neutral by a partly filled outer plane, and ends, before relaxing and in 2 cells of its face, in F, Ga at 1.1 Å, F₅ at 2.2 Å", "PrMg ends, before relaxing and in one cell of its face, in Pr, Mg at 1.1 Å, Pr at 2.3 Å", "the potential has no spin, and was given La in place of Pr"], "other_endings": ["in the same DFT with GaF₃ ending in F₃, Ga₂ at 1.1 Å, F₆ at 2.2 Å, which ranks 0.94 J/m² behind: electron barrier 0.26 eV, hole barrier 7.50 eV, dipole −3.76 eV and work of separation 2.57 J/m², with a bare ionisation energy of 13.83 eV for GaF₃ and Mg–F nearest across (its joined cell's furthest atom, of F, moved 2.75 Å; less sure, for charge in r²SCAN's own bands, a rearranged joined cell, a rearranged bare slab and the start of a reaction or of mixing)", "in the same DFT with GaF₃ ending in F₃, Ga₂ at 1.1 Å, F₆ at 2.2 Å and PrMg ending in Mg, Pr at 1.1 Å, Mg at 2.3 Å, which ranks 0.96 J/m² behind: electron barrier 0.32 eV, hole barrier 7.44 eV, dipole −2.96 eV and work of separation 2.56 J/m², with a bare ionisation energy of 13.83 eV for GaF₃, a bare work function of 3.43 eV for PrMg and Mg–F nearest across (its joined cell's furthest atom, of F, moved 2.56 Å; less sure, for charge in r²SCAN's own bands, a rearranged joined cell, a rearranged bare slab and the start of a reaction or of mixing)"], "bonding": "shortest distance across 2.03 Å (Mg–F, the film's atom first); contacts within 1.17 times their covalent radii and 0.7 Å of both atoms' shortest: Mg–F 2.5 per nm² at 2.03–2.09 Å, Pr–F 17.3 per nm² at 2.36–2.64 Å, Pr–Ga 2.5 per nm² at 2.69–2.72 Å", "structure": {"cell_A": [[-9.658, 0.0, 0.0], [4.829, -8.364, 0.0], [0.0, 0.0, 48.0]], "symbols": "F Ga F F F F F Ga Ga F F F F F F Ga Ga F F F F F F Ga Ga F F F F F F Ga Ga F F F F F F Ga Ga F F F F F F Ga Ga F F F F F F Ga Ga F F F F F F Ga Ga F F F F F Ga F F Ga F F F F F Ga Ga F F F F F F Ga Ga F F F F F F Ga Ga F F F F F F Ga Ga F F F F F F Ga Ga F F F F F F Ga Ga F F F F F F Ga Ga F F F F F F Ga Ga F F F F F Ga F Mg Pr Mg Pr Mg Pr Mg Pr Mg Pr Mg Pr Mg Pr Mg Pr Mg Pr Mg Pr Mg Pr Mg Pr Mg Pr Mg Pr Mg Pr Mg Pr Mg Pr Mg Pr", "substrate_atoms": 144, "positions_from_the_learned_potential_A": [[-0.35, -2.43, 6.61], [-0.53, -2.56, 8.31], [-0.69, -1.0, 9.31], [-0.72, -4.22, 9.06], [-2.45, -2.49, 8.77], [-3.87, -5.14, 8.85], [3.67, -6.7, 9.05], [0.03, -5.49, 10.21], [-4.86, -5.65, 10.17], [-1.56, -5.44, 11.2], [-1.76, -2.75, 11.28], [0.8, -4.25, 11.41], [-6.32, -5.43, 11.31], [-4.18, -7.06, 11.17], [-4.0, -4.33, 11.31], [-2.43, -4.17, 12.34], [2.41, -4.17, 12.4], [1.55, -2.89, 13.48], [-0.65, -1.4, 13.47], [-0.91, -4.04, 13.46], [-3.31, -2.92, 13.46], [-3.04, -5.59, 13.45], [-5.72, -4.04, 13.47], [0.0, -2.79, 14.57], [-2.41, -6.97, 14.57], [-1.54, -2.66, 15.67], [0.66, -4.18, 15.67], [-6.37, -5.7, 15.67], [-3.95, -6.84, 15.67], [-4.17, -4.18, 15.67], [-1.54, -5.7, 15.67], [0.0, -5.58, 16.77], [-4.83, -5.58, 16.77], [-5.71, -4.31, 17.86], [-5.49, -6.97, 17.86], [-0.88, -1.27, 17.86], [-0.88, -4.31, 17.86], [-3.07, -2.79, 17.86], [-3.29, -5.45, 17.86], [-7.24, -4.18, 18.96], [-2.41, -4.18, 18.96], [0.88, -4.05, 20.06], [0.66, -1.39, 20.06], [-3.95, -7.1, 20.06], [-3.95, -4.05, 20.06], [-1.76, -5.58, 20.06], [-1.54, -2.92, 20.06], [0.0, -2.79, 21.16], [-4.83, -2.79, 21.16], [-3.28, -5.72, 22.32], [-5.46, -4.17, 22.32], [3.92, -6.85, 22.32], [-0.86, -1.51, 22.31], [-0.67, -4.18, 22.35], [-3.3, -2.66, 22.33], [-4.84, -5.58, 23.36], [0.07, -5.61, 23.31], [-6.32, -5.42, 24.56], [-4.09, -6.92, 24.49], [-3.91, -4.28, 24.5], [-1.46, -5.6, 24.55], [-1.75, -2.67, 24.54], [0.85, -4.36, 24.52], [2.4, -4.18, 25.62], [-2.27, -4.21, 25.37], [-3.13, -4.62, 26.98], [-5.77, -4.0, 26.76], [-7.96, -2.83, 26.78], [-0.62, -1.16, 26.86], [-0.91, -3.96, 26.64], [-7.81, -2.81, 28.75], [-2.28, -4.02, 29.36], [2.07, -6.61, 6.61], [1.89, -6.74, 8.31], [1.73, -5.18, 9.31], [-3.13, -0.04, 9.06], [-0.04, -6.67, 8.77], [-6.29, -0.96, 8.85], [1.26, -2.51, 9.05], [-2.39, -1.31, 10.21], [-7.28, -1.47, 10.17], [-3.98, -1.25, 11.2], [0.66, -6.94, 11.28], [-1.61, -0.07, 11.41], [-8.74, -1.25, 11.31], [-6.59, -2.88, 11.17], [-6.41, -0.15, 11.31], [-0.02, -8.36, 12.34], [4.82, -8.36, 12.4], [3.97, -7.07, 13.48], [1.77, -5.58, 13.47], [1.5, -8.22, 13.46], [-0.89, -7.1, 13.46], [-5.45, -1.4, 13.45], [-3.3, -8.23, 13.47], [2.41, -6.97, 14.57], [-4.83, -2.79, 14.57], [0.88, -6.84, 15.67], [3.07, -8.36, 15.67], [-8.78, -1.52, 15.67], [-6.37, -2.66, 15.67], [-1.76, -8.36, 15.67], [-3.95, -1.52, 15.67], [-2.41, -1.39, 16.77], [-7.24, -1.39, 16.77], [-8.12, -0.13, 17.86], [-7.9, -2.79, 17.86], [1.54, -5.45, 17.86], [-3.29, -0.13, 17.86], [-0.66, -6.97, 17.86], [-5.71, -1.27, 17.86], [-4.83, -8.36, 18.96], [-4.83, -0.0, 18.96], [3.29, -8.24, 20.06], [3.07, -5.58, 20.06], [-6.37, -2.92, 20.06], [-1.54, -8.24, 20.06], [-4.17, -1.39, 20.06], [0.88, -7.1, 20.06], [2.41, -6.97, 21.16], [-2.41, -6.97, 21.16], [-5.7, -1.53, 22.29], [-7.9, -0.01, 22.28], [1.53, -2.71, 22.27], [1.6, -5.68, 22.29], [1.74, -8.32, 22.3], [-0.88, -6.88, 22.31], [-7.29, -1.43, 23.3], [-2.4, -1.33, 23.31], [-8.79, -1.27, 24.46], [-6.63, -2.77, 24.52], [-6.46, -0.13, 24.49], [-3.91, -1.25, 24.49], [0.75, -7.01, 24.52], [-1.59, -0.09, 24.54], [-4.8, -8.33, 25.52], [-4.94, -0.04, 25.41], [-4.86, -1.31, 26.77], [-3.23, -8.26, 26.67], [-5.45, -7.02, 26.8], [1.59, -5.41, 26.83], [-0.6, -7.2, 26.76], [-3.08, -0.03, 28.99], [-2.3, -6.97, 29.24], [-3.0, -5.52, 41.39], [-1.39, -8.31, 40.48], [-4.6, -8.31, 39.57], [-3.0, -5.51, 38.24], [-1.38, -8.3, 37.11], [-4.6, -8.3, 35.98], [-2.99, -5.51, 34.85], [-1.37, -8.28, 33.71], [-9.43, -0.02, 32.47], [-3.01, -5.57, 31.29], [-5.98, -0.13, 30.1], [-4.53, -8.25, 28.59], [1.83, -8.31, 41.39], [-1.39, -2.73, 40.48], [-4.6, -2.73, 39.57], [1.83, -8.3, 38.24], [-1.38, -2.73, 37.11], [-4.6, -2.73, 35.98], [1.84, -8.3, 34.85], [-1.37, -2.75, 33.83], [-4.44, -2.71, 32.41], [1.8, -8.18, 31.71], [-1.33, -2.52, 30.42], [-4.44, -3.01, 28.36], [-7.83, -2.73, 41.39], [-6.21, -5.52, 40.48], [0.23, -5.52, 39.57], [-7.82, -2.73, 38.24], [-6.21, -5.51, 37.11], [0.23, -5.51, 35.98], [-7.82, -2.73, 34.85], [-6.19, -5.51, 33.68], [0.15, -5.39, 32.35], [-7.67, -2.75, 31.5], [3.02, -5.55, 30.01], [-0.25, -5.44, 28.27]], "relaxed_positions_A": [[-0.35, -2.43, 6.61], [-0.53, -2.56, 8.31], [-0.69, -1.0, 9.31], [-0.72, -4.22, 9.06], [-2.45, -2.49, 8.77], [-3.87, -5.14, 8.85], [3.67, -6.7, 9.05], [0.03, -5.49, 10.21], [-4.86, -5.65, 10.17], [-1.56, -5.44, 11.2], [-1.76, -2.75, 11.28], [0.8, -4.25, 11.41], [-6.32, -5.43, 11.31], [-4.18, -7.06, 11.17], [-4.0, -4.33, 11.31], [-2.43, -4.17, 12.34], [2.41, -4.17, 12.4], [1.55, -2.89, 13.48], [-0.65, -1.4, 13.47], [-0.91, -4.04, 13.46], [-3.31, -2.92, 13.46], [-3.04, -5.59, 13.45], [-5.72, -4.04, 13.47], [0.0, -2.79, 14.57], [-2.41, -6.97, 14.57], [-1.54, -2.66, 15.67], [0.66, -4.18, 15.67], [-6.37, -5.7, 15.67], [-3.95, -6.84, 15.67], [-4.17, -4.18, 15.67], [-1.54, -5.7, 15.67], [0.0, -5.58, 16.77], [-4.83, -5.58, 16.77], [-5.71, -4.31, 17.86], [-5.49, -6.97, 17.86], [-0.88, -1.27, 17.86], [-0.88, -4.31, 17.86], [-3.07, -2.79, 17.86], [-3.29, -5.45, 17.86], [-7.24, -4.18, 18.96], [-2.41, -4.18, 18.96], [0.88, -4.05, 20.06], [0.66, -1.39, 20.06], [-3.95, -7.1, 20.06], [-3.95, -4.05, 20.06], [-1.76, -5.58, 20.06], [-1.54, -2.92, 20.06], [0.0, -2.79, 21.16], [-4.83, -2.79, 21.16], [-3.31, -5.72, 22.23], [-5.48, -4.18, 22.25], [3.94, -6.83, 22.26], [-0.89, -1.52, 22.25], [-0.65, -4.19, 22.28], [-3.3, -2.61, 22.28], [-4.84, -5.56, 23.36], [0.05, -5.6, 23.34], [-6.34, -5.39, 24.49], [-4.12, -6.95, 24.38], [-3.85, -4.29, 24.38], [-1.54, -5.57, 24.41], [-1.75, -2.69, 24.53], [0.88, -4.36, 24.45], [2.39, -4.18, 25.64], [-2.28, -4.21, 25.41], [-3.33, -4.26, 26.87], [-5.83, -3.97, 26.77], [-8.14, -2.82, 26.61], [-0.64, -1.09, 26.84], [-0.88, -4.25, 26.58], [-7.97, -2.65, 28.57], [-2.24, -4.04, 29.22], [2.07, -6.61, 6.61], [1.89, -6.74, 8.31], [1.73, -5.18, 9.31], [-3.13, -0.04, 9.06], [-0.04, -6.67, 8.77], [-6.29, -0.96, 8.85], [1.26, -2.51, 9.05], [-2.39, -1.31, 10.21], [-7.28, -1.47, 10.17], [-3.98, -1.25, 11.2], [0.66, -6.94, 11.28], [-1.61, -0.07, 11.41], [-8.74, -1.25, 11.31], [-6.59, -2.88, 11.17], [-6.41, -0.15, 11.31], [-0.02, -8.36, 12.34], [4.82, -8.36, 12.4], [3.97, -7.07, 13.48], [1.77, -5.58, 13.47], [1.5, -8.22, 13.46], [-0.89, -7.1, 13.46], [-5.45, -1.4, 13.45], [-3.3, -8.23, 13.47], [2.41, -6.97, 14.57], [-4.83, -2.79, 14.57], [0.88, -6.84, 15.67], [3.07, -8.36, 15.67], [-8.78, -1.52, 15.67], [-6.37, -2.66, 15.67], [-1.76, -8.36, 15.67], [-3.95, -1.52, 15.67], [-2.41, -1.39, 16.77], [-7.24, -1.39, 16.77], [-8.12, -0.13, 17.86], [-7.9, -2.79, 17.86], [1.54, -5.45, 17.86], [-3.29, -0.13, 17.86], [-0.66, -6.97, 17.86], [-5.71, -1.27, 17.86], [-4.83, -8.36, 18.96], [-4.83, 0.0, 18.96], [3.29, -8.24, 20.06], [3.07, -5.58, 20.06], [-6.37, -2.92, 20.06], [-1.54, -8.24, 20.06], [-4.17, -1.39, 20.06], [0.88, -7.1, 20.06], [2.41, -6.97, 21.16], [-2.41, -6.97, 21.16], [-5.73, -1.55, 22.27], [-7.89, -0.02, 22.23], [1.53, -2.69, 22.23], [1.56, -5.69, 22.25], [1.74, -8.35, 22.25], [-0.86, -6.84, 22.23], [-7.29, -1.44, 23.34], [-2.4, -1.33, 23.36], [-8.84, -1.24, 24.39], [-6.62, -2.78, 24.46], [-6.45, -0.12, 24.42], [-3.89, -1.2, 24.51], [0.67, -7.02, 24.45], [-1.54, -0.07, 24.46], [-4.79, -8.3, 25.54], [-4.97, -0.0, 25.49], [-5.07, -1.34, 26.73], [-3.23, -8.22, 26.61], [-5.43, -6.95, 26.7], [1.62, -5.46, 26.77], [-0.62, -7.11, 26.7], [-3.02, -0.04, 28.67], [-2.24, -6.84, 29.08], [-2.98, -5.43, 41.16], [-1.37, -8.22, 40.24], [-4.59, -8.22, 39.34], [-2.98, -5.43, 38.0], [-1.37, -8.22, 36.88], [-4.58, -8.21, 35.75], [-2.97, -5.43, 34.62], [-1.37, -8.19, 33.53], [-9.4, 0.12, 32.3], [-2.99, -5.48, 31.16], [-6.11, -0.03, 30.09], [-4.5, -8.04, 28.61], [1.85, -8.22, 41.16], [-1.37, -2.64, 40.24], [-4.59, -2.64, 39.34], [1.85, -8.22, 38.0], [-1.37, -2.64, 36.88], [-4.58, -2.64, 35.75], [1.85, -8.21, 34.62], [-1.4, -2.65, 33.58], [-4.57, -2.66, 32.27], [1.79, -8.16, 31.36], [-1.3, -2.49, 30.14], [-4.52, -2.95, 28.45], [-7.81, -2.65, 41.16], [-6.2, -5.43, 40.24], [0.24, -5.43, 39.34], [-7.81, -2.64, 38.0], [-6.19, -5.43, 36.88], [0.25, -5.43, 35.75], [-7.8, -2.64, 34.62], [-6.17, -5.47, 33.51], [0.21, -5.39, 32.22], [-7.8, -2.67, 31.28], [3.21, -5.42, 30.06], [-0.09, -5.52, 28.4]], "largest_force_eV_per_A": 0.079}, "notes_on_the_results": {"warnings": ["GaF₃'s bare levels, and so the dipole, are those of its partly filled plane, and may be far from a real surface's. So may the line-up, where the crystals hardly bond.", "The Fermi level has reached r²SCAN's own conduction band, whose carriers hold it back, so the barriers are less sure. The edges are read just behind the relaxed atoms.", "The joined cell has rearranged, moving an atom of F in GaF₃ by 3.1 Å, and another search could end elsewhere.", "The crystals have begun to react or mix, and the values include that. These atoms have lost at least half of their shortest bonds to their own crystal, and are bonded to the other: 5 F of GaF₃ (from Ga to Pr), 2 Ga of GaF₃ (from F to Pr) and 2 F of GaF₃ (from Ga to Mg).", "Alone, the slab of GaF₃ has rearranged, moving an atom of F by 1.5 Å. Its bare levels are that slab's, and the work is measured against it.", "The calculated cell of GaF₃ differs in shape from its measured one by over 5%, so the fit and the strains may not be the real crystal's."]}, "run_times": ["structure search with the learned potential PET-MAD and D3 (180 atoms): 1,924 s on 16 vCPUs (AMD EPYC).", "r²SCAN+rVV10 potentials and edges of a bulk crystal in our DFT code (8 atoms): 7 s on 16 vCPUs (AMD EPYC).", "HSE06 band edges of a bulk crystal in our DFT code (8 atoms): 15 s on 16 vCPUs (Intel Xeon).", "r²SCAN+rVV10 relaxation of a slab in our DFT code, 7 runs (36 to 180 atoms): 75 to 1,681 s each on 16 vCPUs (Intel Xeon).", "r²SCAN+rVV10 single point of a slab in our DFT code, 3 runs (180 atoms): 301 to 390 s each on 60 vCPUs (Intel Xeon).", "r²SCAN+rVV10 single point of a slab in our DFT code, 4 runs (36 to 144 atoms): 77 to 223 s each on 16 vCPUs (Intel Xeon)."]}